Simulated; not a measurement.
{"formula": "La6Sn2C", "space_group": "Fm-3m", "property": "electric field gradients and quadrupole couplings", "method": {"name": "r²SCAN", "program": "dft", "known_error": "These runs use the DFT code's usual PAW data, as the ground state did."}, "notes": ["The gradients are for atoms at rest. Vzz is the tensor's principal value of largest size. A coupling is the size of eQVzz/h, for the isotope's tabulated quadrupole moment Q (Stone, IAEA, INDC(NDS)-0833, 2021).", "Spin–orbit coupling is left out, which can move the gradients at and beside Sn. In our tests it moved some heavy elements' by next to nothing, and Bi's in Bi₂Se₃ by over half.", "The gradients are those of the magnetic state, whose order, uneven filling of the orbitals or slight distortion can give a site a gradient or an asymmetry that the structure's symmetry forbids. Where it makes a site's atoms differ, the largest is given. An NQR line leaves out the hyperfine field of that order, which would split it."], "caution": "Some of these results are doubtful; see the notes after them.", "values": {"sites": {"La": {"Vzz_1e21_V_per_m2": -6.47, "asymmetry": 0.02, "Vzz_axis": "along ⟨100⟩ (towards a neighbouring C)", "isotope": "139La", "quadrupole_coupling_size_MHz": 32.2, "highest_NQR_line_MHz": 6.9}, "Sn": {"Vzz_1e21_V_per_m2": null}, "C": {"Vzz_1e21_V_per_m2": -0.08, "asymmetry": 0.0}}}, "structure": {"cell": {"a": 10.265}, "sites": [["La", "24e", 0.2459, 0, 0], ["Sn", "8c", 0.25, 0.25, 0.25], ["C", "4a", 0, 0, 0]], "relaxed_in": "r²SCAN", "starting_structure": "a calculated one from the Alexandria database"}, "ground_state": {"method": "r²SCAN", "program": "dft", "energy_above_hull_meV_per_atom": 12, "magnetic_order": "antiferromagnetic"}, "notes_on_the_results": {"notes": ["In 10²¹ V/m², Vzz comes out as +0.01 (asymmetry 0.00) at Sn. That isn't given as a value, since it changes much with the k-points.", "Among the atoms of La, Vzz lies along 3 different directions.", "At C, a coarser mesh of k-points may change the gradient by up to a quarter, or by 0.04 × 10²¹ V/m² where it is small.", "The remaining notes are on the crystal's structure and ground state.", "DFT often gives a metal weak moments that the real one lacks, so this one's may not be real.", "In its magnetic order, a distortion shifts atoms by up to 0.02 Å, which is averaged out in the structure that is given.", "We don't give the band gap with spin–orbit coupling, which is in doubt."]}, "run_times": {"this_property": ["r²SCAN single point with electric field gradients (18 atoms, 392 k-points, spin-polarised): 3.6 min on 16 vCPUs (Intel Xeon).", "r²SCAN single point with electric field gradients on a coarser k-mesh as a check, 3 runs (18 atoms, 196 k-points, spin-polarised): 3.8 to 10 min each on 4 vCPUs (Intel Xeon), summing to 18 min.", "r²SCAN search for the lowest filling of the orbitals with electric field gradients on a coarser k-mesh as a check (18 atoms, 196 k-points, spin-polarised): 12 min on 4 vCPUs (Intel Xeon).", "Together these used 3.0 vCPU-hours."]}}